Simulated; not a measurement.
{"formula": "Ge4TeSe3", "space_group": "R3m", "property": "phonon-limited carrier mobility", "of": {"carriers": "holes"}, "method": {"name": "An attempt at the iterated Boltzmann equation with all phonons and electron–phonon matrix elements in PBEsol at the structure given, dipoles and quadrupoles included, on bands that our own script fitted to HSE06's, with spin–orbit coupling in the bands but not in the permittivities", "program": "ABINIT 10.8.3, and our DFT code for HSE06's bands"}, "notes": ["The mobility is the ordered model's. Order can split the bands' edges, and scattering by disorder is left out, so the disordered alloy's may be several times lower.", "The remaining notes are on the crystal's structure and ground state.", "The ground state's two gaps alone don't show whether spin–orbit coupling has inverted the bands.", "With spin–orbit coupling a gap in r²SCAN+rVV10 is usually too narrow, unless the bands are inverted, so it needn't be nearer the real one than the gap without."], "caution": "Some of these results are doubtful; see the notes after them.", "structure": {"cell": {"a": 7.955, "c": 10.702}, "sites": [["Ge", "3a", 0, 0, 0], ["Ge", "9b", 0.1599, 0.8401, 0.3338], ["Te", "3a", 0, 0, 0.5296], ["Se", "9b", 0.1672, 0.8328, 0.8763]], "relaxed_in": "r²SCAN+rVV10", "starting_structure": "an ordered model of a disordered alloy, made by putting other elements into a structure from the Materials Project or the Crystallography Open Database and relaxing it with the learned potential PET-OMat"}, "values": {"drift_mobility_300K_cm2_per_V_s": null}, "ground_state": {"method": "r²SCAN+rVV10", "program": "our DFT code", "energy_above_hull_meV_per_atom": 65, "magnetic_order": "none"}, "notes_on_the_results": {"notes": ["No value is given, since with spin–orbit coupling, PBEsol leaves only 0.12 eV between the valence and conduction states at the band edge, and may even have them in the wrong order.", "The run's numbers follow all the same, and may be far off. Its mobility at 300 K came out at 360 cm²/(V s) as a mean over directions, with 320 in the basal plane and 430 along c.", "The holes lie in twelve valleys near k = (0.05, 0.1, 1.45) in the cell's reciprocal vectors. The band's next maximum is 0.18 eV further from the gap, in six valleys near k = (0, 0.3, 0.9) in the cell's reciprocal vectors. The valleys' places and number are PBEsol's, whose narrow direct gap can split one valley into several.", "Averaged over the holes at 300 K, their conductivity mass is 0.22 mₑ as a mean over directions and their density-of-states mass, for all the valleys together, 0.74 mₑ. The mobility and that conductivity mass imply that they lose their momentum every 46 fs.", "With PBEsol's gap widened by 0.25 eV, and without spin–orbit coupling, the electronic permittivity is 29.2 and the static one 54.8 as a mean over directions. The difference between their inverses, 0.016, and the polar phonons' energy set how strongly those of long wavelength scatter. The highest phonon has 26 meV. At shorter wavelengths the scattering keeps more of PBEsol's own screening.", "With a third as many wavevectors for the carriers, the mobility changes by under 2%.", "The remaining notes are on the crystal's structure and ground state.", "In r²SCAN+rVV10, a gap as narrow as this crystal's is often half the real one, or less."], "on_the_method": {"known_error": "It leaves out defects, dopants, polarons and two-phonon scattering, and our tests, in which ten mobilities came out 0.7 to 3.2 times those measured, had no run that failed a check, as this one did."}}, "run_times": {"this_property": ["ABINIT, PBEsol search for band valleys with its ground state (8 atoms, bands with spin–orbit coupling): 33 min on 32 vCPUs (AMD EPYC).", "ABINIT, PBEsol DFPT electron–phonon coupling with its ground state and iterative Boltzmann mobilities (8 atoms, 3×3×3 q-mesh, k-meshes up to 38×38×38 near the band edge, bands with spin–orbit coupling): 4.0 h on 60 vCPUs (AMD EPYC)."]}}